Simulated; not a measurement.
{"formula": "LaBiIn2Te4", "space_group": "P2/m", "property": "lattice thermal conductivity", "of": {"temperature_K": 600}, "method": {"name": "the phonons' Boltzmann equation with three-phonon, four-phonon and isotope scattering but none by electrons, and wave-like tunnelling between branches, on forces from r²SCAN+rVV10", "program": "The DFT code, phono3py 4.13 and FourPhonon 1.3, with our own scripts for the force constants", "known_error": "In our tests near 300 K, some in PBEsol, crystals that were too anharmonic for this method or had imaginary modes came out at 0.3 to 4 times the measured value."}, "notes": ["The crystal is taken as perfectly ordered, and any mixing of its elements on one kind of site, as in a solid solution, would usually lower the conductivity, and greatly if their masses differ widely.", "An element's sites are numbered in the order in which the structure lists them.", "The supercells' electrons are smeared by 0.2 eV, which weakens any anomaly that comes from the Fermi surface.", "Wavevectors q are in the reciprocal axes of the conventional cell.", "The vibrations are calculated without spin–orbit coupling, which can shift them with such heavy atoms."], "caution": "Some of these results are doubtful; see the notes after them.", "structure": {"cell": {"a": 7.919, "b": 4.547, "c": 8.184, "beta": 108.73}, "sites": [["La", "1a", 0, 0, 0], ["Bi", "1e", 0.5, 0.5, 0], ["In", "1f", 0, 0.5, 0.5], ["In", "1g", 0.5, 0, 0.5], ["Te", "2m", 0.2576, 0, 0.7638], ["Te", "2n", 0.2474, 0.5, 0.2367]], "relaxed_in": "r²SCAN+rVV10", "starting_structure": "a calculated one from the Alexandria database"}, "values": {"conductivity_W_per_m_K": null}, "ground_state": {"method": "r²SCAN+rVV10", "program": "dft", "energy_above_hull_meV_per_atom": 113, "magnetic_order": "none"}, "notes_on_the_results": {"notes": ["The conductivity isn't settled, since in displacements as large as thermal motion's at 600 K the cubic forces are 36.7% of the harmonic ones, and we trust force constants of the lattice at rest only up to 30%. The fitted force constants give no imaginary phonon.", "Its phonons' widths are on average 23.1% of their frequencies, counting none as over 100%, where we trust this perturbation theory only up to 8%. Without four-phonon scattering, whose calculated rates are unsure once they are so high, the mean width would be 9.5%. The solution itself came to 0.38 W/(m K), as a mean over directions. That and the figures below may be far off, and count as no values. In our tests, crystals that were too anharmonic mostly came out at 0.4 to 0.9 times their measured conductivities, but CuI at 4 times. The force constants were fitted to the forces in 178 randomly displaced supercells, without the long-range forces of Born charges, which need a gap.", "By direction, the solution came to 0.38 W/(m K) along a, 0.42 along b and 0.36 along c, and its principal values are 0.34, 0.39 and 0.42. The lowest lies 24° from the normal to a and b.", "In r²SCAN+rVV10 the crystal has no gap, or one of under 0.1 eV. Heat that electrons carry, which is most of a good metal's, is left out, and so is their scattering of phonons. In our test, InAs, InSb and black phosphorus, whose calculated gaps are under 0.1 eV, came within 13% of their measured conductivities. Cu, TiC and θ-TaN came within 15% of the lattice's part in published calculations that have that scattering, but W was 4 times as high. Al was about 2 to 3.5 times as high as published even without it. TiN, HfN, TaC and NbC, which were checked for their high values, were 4 to 9 times as high as published lattice parts.", "The heat capacity is 1.18 MJ/(m³ K). In displacements as large as classical thermal motion's, the cubic forces are 37% of the harmonic ones. The strongest bonds set that figure, which says little of a loosely held atom. Over all the modes, most of which carry little heat, the phonons' widths are on average 23.1% of their frequencies, and would be 9.5% without four-phonon scattering. Four-phonon collisions make 34% of the scattering of those that carry the heat.", "Half of the heat is carried by phonons below 28 cm⁻¹, and nine tenths below 77, in a spectrum that reaches 143. Half is carried by free paths of over 2.2 nm, in modes that hold 2.9% of the heat capacity. Half is carried by phonons that are faster than 1.3 km/s, and half by those that live longer than 1.3 ps. These medians follow whichever modes still carry the heat, so more scattering can raise them.", "By frequency, in steps of 20 cm⁻¹ from zero, the shares of the heat are 30, 41, 12, 8, 4 and 1%, with 5% above 120. By branch, counted from the lowest at each wavevector, the first 6 carry 30, 22, 13, 7, 5 and 2%, and the other 18 together 22%.", "These are the 8 modes with the largest shares of the heat on this mesh of 1,377 wavevectors, each with its number of equivalent wavevectors, its frequency, speed and lifetime, and their joint share: branch 1 at q = (0, 1/17, 1/9), ×4, 7 cm⁻¹, 1.3 km/s, 26 ps, 1.6%; branch 2 at q = (0, 1/17, 1/9), ×4, 11 cm⁻¹, 2.9 km/s, 4.6 ps, 1.3%; branch 2 at q = (1/9, 0, −1/9), ×2, 7 cm⁻¹, 1.1 km/s, 45 ps, 1.2%; branch 1 at q = (1/9, 0, −1/9), ×2, 6 cm⁻¹, 1.1 km/s, 50 ps, 1.2%; branch 1 at q = (1/9, 1/17, 0), ×4, 7 cm⁻¹, 1.2 km/s, 24 ps, 1.1%; branch 3 at q = (0, 1/17, 0), ×2, 13 cm⁻¹, 2.9 km/s, 7.1 ps, 1.1%; branch 3 at q = (1/9, 0, 0), ×2, 13 cm⁻¹, 2.6 km/s, 7.5 ps, 1.0%; branch 2 at q = (1/9, 1/17, 0), ×4, 12 cm⁻¹, 2.7 km/s, 3.5 ps, 0.9%. The modes nearest Γ also stand for the longer waves that the mesh misses, so their shares, and those of the lowest frequencies, depend on the mesh. The four-phonon rates are sampled at random, so the lifetime and share of a mode that is scattered mostly that way can be far off.", "It would be 40% higher without four-phonon scattering, the same with one isotope of each element, and the same by relaxation times, which treat every collision as resisting the flow. Tunnelling between modes gives 49% of it, or 0.19 W/(m K), which is left out of the shares of the heat above. Our own correction for the longest sound waves, which phono3py's mesh samples poorly, gives 3% of the conductivity. In grains of 100 nm, whose walls scatter every phonon, it is 0.37 W/(m K), or 97% as much. That includes 0.19 W/(m K) of tunnelling, which was calculated again with the walls' scattering added to the modes' widths. Of the heat in those grains, tunnelling aside, half is carried below 29 cm⁻¹ and nine tenths below 80, and the lowest three branches carry 62%. With tunnelling, the conductivity within such a grain is 0.37 W/(m K) along a, 0.41 along b and 0.35 along c. Tunnelling isn't calculated again for the mean values without four-phonon scattering and with one isotope of each element, but is held at 0.19 W/(m K).", "By the fitted force constants, the lowest optical mode at Γ is 23 cm⁻¹, moving the atoms mostly along b, with 49% of its kinetic energy on Bi, 18% on Te (18% on Te2), 18% on In and 15% on La; and the lowest mode of the waves that double the cell, at q = (1/2, 0, 1/2), is 18 cm⁻¹, with 50% of its kinetic energy on Te (38% on Te2 and 12% on Te1), 27% on La and 24% on In (24% on In2). Under 40 cm⁻¹ the fit can be off by tens of cm⁻¹, and can hide a weak instability. A mode can be low because its atoms are heavy, so these shares needn't show which atom is held most loosely.", "At 600 K its phonons are strongly damped. Heat then also shifts their frequencies, which is left out, and can change the value by a third or more.", "A separate calculation of its harmonic spectrum, by frozen waves, found no imaginary mode at its own wavevectors.", "The remaining notes are on the crystal's structure and ground state.", "Spin–orbit coupling takes the ground state's density of states at the Fermi level from 0.03 to 0.11 per eV per atom."]}, "run_times": {"this_property": ["Drawing of randomly displaced supercells: 1 s on 4 vCPUs (AMD EPYC).", "r²SCAN+rVV10 single point, 182 runs: from 13 s (32 atoms, 12 k-points) to 79 s (40 atoms, 36 k-points) on 16 vCPUs, summing to 83 min.", "phono3py and FourPhonon, phonon Boltzmann transport with three-phonon scattering and randomly sampled four-phonon processes, after a fit of force constants to given forces (8 atoms, 1,377 three-phonon q-points): 6.0 min on 16 vCPUs (AMD EPYC).", "Together these used 24 vCPU-hours."]}}